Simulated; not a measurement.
{"material": "amorphous SiO₂/largely crystalline HfO₂ with an oxide layer of 75% Sc and 25% Ga", "family": "dipole layers between amorphous silica and largely crystalline hafnia", "design": {"dopant": "Ga", "codopant": "Sc", "share": 75}, "added_cations_1e14_per_cm2": {"Ga": 1.81, "Sc": 5.44}, "method": "Learned potentials made this structure. NEP89 quenched the two films, and PET-MAD relaxed them, and then, with every mass set to 25 u, melted the middle of the stack at 5000 K, held it at 3200 K for 4.5 ps, cooled it to 1400 K in 9 ps and then to 100 K, and relaxed it. r²SCAN at 500 eV (PAW, Γ point, dipole correction) then relaxed it for up to 12 steps, towards 0.12 eV/Å. Atoms tagged 0 stayed where the potentials put them, and those tagged 2 moved as one body. The undoped stacks' and crystalline oxides' values were calculated beforehand in the DFT code, with the same PAW files. A threshold shift is the vacuum step of a blank, which is the same stack with a layer of HfO₂, less this stack's.", "check_against_measurements": "This method missed its check: for six elements, differences between mean shifts were 0.32 V off, where 0.25 was allowed and predicting no change gives 0.44. That supports a large change's direction, and not its size. The other quantities are unchecked. No measured shift was compared for Ga. Measured with Sc alone, in other stacks: −0.05 V for a whole film of its oxide, with fixed charge taken out (Adachi et al., ECS Transactions 11(4), 157, 2007).", "limits": "There is no silicon channel, gate metal or fixed charge, and the layer was put at the interface by hand. The potentials have no explicit long-range electrostatics. PET-MAD's energies favour large dipoles more than r²SCAN's do, so it probably exaggerates differences between layers. The slab's free faces can set its gap. The melt's height is fixed by an assumed volume for each oxide, which the added thickness mostly repeats.", "note": "This is one small glass. Its step scatters from glass to glass by 0.6 to 1.2 V, depending on the layer, so only the mean of many is a prediction. A state's shares are as the DFT code divides it among the atoms, and another division would give other shares.", "zero_of_the_shifts": "The blank only adds HfO₂ to HfO₂, which should shift nothing, yet its vacuum step lies 0.26 ± 0.05 V from that of the stack with no layer, for an unknown cause. So the zero of these shifts is unsure by about that much, and those from the blank were mostly more negative than the measured ones. This layer's mean shift is negative from the blank and positive from the stack with no layer, so the calculation doesn't show which way it moves a threshold.", "threshold_shift_of_all_cells_V": {"mean": -0.206, "standard_error": 0.065, "cells": 125, "mean_from_the_stack_with_no_layer": 0.062}, "r2SCAN": {"vacuum_step_hafnia_less_silica_eV": -0.143, "slab_gap_eV": 3.045, "highest_filled_state_shares": {"Si": 0.0, "O": 0.95, "Hf": 0.05, "Sc": 0.0, "Ga": 0.0}, "lowest_empty_state_shares": {"Si": 0.04, "O": 0.48, "Hf": 0.03, "Sc": 0.06, "Ga": 0.39}, "threshold_shift_V": -1.484, "largest_force_left_eV_per_angstrom": 0.105, "dopants": {"Ga": {"effective_coordination_number": 3.49, "oxygen_bond_angstrom": 1.839, "share_of_its_oxygens_on_Si": 0.71, "share_of_its_oxygens_on_Hf": 0.29}, "Sc": {"effective_coordination_number": 4.44, "oxygen_bond_angstrom": 2.077, "share_of_its_oxygens_on_Si": 0.6, "share_of_its_oxygens_on_Hf": 0.57}}, "Si_O_Si_bridges": 38, "oxygens_on_one_Si": 20, "O_O_bonds": 0}, "structure_from_the_learned_potentials": {"cell_angstrom": [10.5, 10.5, 29.0], "elements": "Si Si O O Si O O Si O Si Si Si O O O O Si Si O O O O Si O O O O O Si O Si O O O O O Si O Si O Si O O O O O O O O O Si O Si Si Si Si O Si O O O O O Si Si O O O O O O Si O O O O O O Hf O O O O O Hf O O Hf O Hf O O Hf O O O Hf Hf O Hf Hf O O Hf O O O O Hf Hf O Hf Hf Hf O O O O Hf O O O O O O O Hf O Hf Hf O O Hf O O O O Hf Hf Hf O Hf O O O O O O O Sc Sc Sc O Ga O O O O Ga Sc O Sc Sc O", "tags": "10011110111001011101001010100101101010011100011111101000111000010011101011221221211222222111112112122221121222212121111222111111212221212121112211111111111111111111", "positions_angstrom": [[6.771, 2.598, 11.702], [10.06, 7.42, 6.441], [2.42, 7.739, 7.579], [3.232, 7.875, 9.903], [0.627, 1.053, 14.57], [0.608, 3.646, 9.499], [6.516, 6.177, 9.886], [6.4, 3.985, 6.987], [5.429, 9.505, 10.223], [3.374, 8.853, 16.579], [5.648, 10.128, 15.012], [7.18, 6.887, 6.135], [9.618, 8.591, 7.493], [5.028, 6.908, 14.92], [2.889, 2.609, 8.504], [0.85, 8.953, 9.759], [1.586, 1.419, 11.847], [7.472, 4.932, 9.659], [6.654, 5.325, 6.045], [2.728, 2.56, 11.85], [2.307, 5.9, 5.784], [6.117, 7.909, 5.404], [3.841, 3.703, 11.742], [0.992, 3.598, 6.978], [4.172, 4.11, 10.19], [8.722, 7.001, 5.575], [8.695, 5.276, 14.968], [6.251, 1.048, 8.551], [8.091, 9.01, 7.858], [5.286, 3.025, 12.496], [3.432, 8.661, 8.43], [4.963, 9.374, 16.318], [10.25, 10.17, 14.675], [0.709, 1.144, 8.425], [6.992, 3.698, 10.591], [4.889, 4.062, 7.557], [0.045, 4.903, 10.36], [2.571, 5.163, 8.258], [4.986, 8.916, 6.029], [2.62, 8.87, 15.179], [1.464, 10.437, 9.301], [1.594, 0.711, 13.295], [0.806, 8.001, 5.537], [0.138, 6.085, 7.202], [6.625, 2.439, 6.406], [4.781, 7.232, 12.278], [6.764, 1.103, 11.086], [10.374, 4.155, 16.702], [0.07, 1.832, 11.518], [9.035, 5.272, 9.976], [8.42, 6.75, 14.247], [2.778, 10.134, 8.422], [1.627, 7.749, 10.576], [1.266, 2.675, 8.312], [3.678, 4.028, 8.624], [6.469, 0.862, 6.926], [9.838, 7.157, 13.573], [5.651, 7.518, 13.565], [7.098, 0.027, 15.559], [7.447, 4.266, 8.187], [7.717, 10.283, 6.87], [4.834, 8.659, 7.635], [3.55, 8.438, 5.342], [6.554, 0.062, 9.827], [1.484, 5.181, 7.032], [7.299, 7.582, 7.62], [2.064, 0.428, 10.698], [7.848, 9.616, 9.357], [4.962, 1.585, 17.958], [5.354, 0.035, 6.002], [1.676, 7.771, 12.194], [2.321, 7.546, 5.965], [8.003, 7.689, 15.614], [5.599, 6.629, 18.932], [3.671, 4.387, 23.606], [6.116, 7.881, 23.654], [10.275, 0.798, 19.736], [6.436, 6.129, 21.842], [7.553, 0.882, 22.122], [3.817, 7.409, 17.204], [3.715, 6.126, 21.646], [4.715, 0.964, 14.801], [2.581, 7.881, 19.863], [8.97, 9.629, 21.645], [7.554, 4.38, 22.128], [8.924, 7.882, 23.603], [3.67, 0.882, 23.597], [2.304, 7.878, 22.124], [6.111, 0.877, 23.647], [3.736, 5.545, 15.818], [5.015, 4.041, 19.394], [7.589, 9.638, 17.838], [8.856, 9.646, 19.509], [8.281, 6.171, 17.927], [8.918, 0.884, 23.598], [6.832, 2.669, 15.655], [9.762, 6.159, 16.579], [10.218, 6.129, 23.231], [10.439, 8.237, 19.917], [2.305, 4.381, 22.128], [4.969, 9.627, 23.226], [6.435, 2.632, 21.84], [1.19, 9.63, 21.844], [9.43, 6.449, 19.696], [2.678, 9.851, 17.648], [6.115, 4.376, 23.658], [0.065, 4.532, 11.992], [8.963, 2.635, 21.646], [4.967, 6.128, 23.234], [2.301, 0.881, 22.126], [3.714, 2.637, 21.647], [3.676, 6.241, 19.368], [7.556, 7.879, 22.127], [3.732, 2.479, 19.493], [1.186, 6.129, 21.837], [8.976, 1.215, 16.714], [10.161, 2.377, 14.298], [7.943, 7.847, 20.022], [9.13, 2.462, 19.621], [8.922, 4.387, 23.604], [3.718, 9.627, 21.641], [1.184, 2.63, 21.836], [2.524, 0.807, 20.017], [2.43, 2.614, 17.98], [2.958, 5.235, 17.634], [10.333, 4.046, 19.609], [1.237, 4.274, 18.244], [10.489, 7.945, 16.035], [10.217, 9.629, 23.233], [6.598, 4.75, 18.528], [0.866, 7.877, 23.654], [0.86, 0.881, 23.655], [4.966, 2.63, 23.233], [2.538, 4.409, 19.982], [0.865, 4.377, 23.654], [7.849, 4.514, 20.086], [3.674, 7.88, 23.596], [1.436, 9.663, 19.279], [10.216, 2.63, 23.231], [6.967, 1.164, 17.441], [7.637, 0.937, 19.777], [9.076, 9.58, 16.308], [6.44, 9.628, 21.834], [8.964, 6.132, 21.645], [7.787, 3.021, 18.001], [3.936, 3.523, 15.364], [5.757, 5.371, 16.719], [5.769, 9.143, 13.754], [1.546, 1.359, 15.811], [8.835, 3.045, 15.854], [0.908, 8.388, 14.338], [1.557, 5.807, 12.935], [3.28, 4.941, 12.554], [9.672, 2.953, 12.596], [1.008, 6.242, 10.293], [0.429, 6.196, 18.245], [7.136, 6.865, 13.272], [10.241, 9.617, 17.922], [5.394, 2.716, 14.584], [6.039, 7.325, 16.987], [7.884, 2.78, 12.841], [5.309, 7.563, 10.507], [3.315, 1.65, 16.47], [1.998, 6.061, 14.805]]}, "structure_after_r2SCAN": {"cell_angstrom": [10.5, 10.5, 29.0], "elements": "Si Si O O Si O O Si O Si Si Si O O O O Si Si O O O O Si O O O O O Si O Si O O O O O Si O Si O Si O O O O O O O O O Si O Si Si Si Si O Si O O O O O Si Si O O O O O O Si O O O O O O Hf O O O O O Hf O O Hf O Hf O O Hf O O O Hf Hf O Hf Hf O O Hf O O O O Hf Hf O Hf Hf Hf O O O O Hf O O O O O O O Hf O Hf Hf O O Hf O O O O Hf Hf Hf O Hf O O O O O O O Sc Sc Sc O Ga O O O O Ga Sc O Sc Sc O", "tags": "10011110111001011101001010100101101010011100011111101000111000010011101011221221211222222111112112122221121222212121111222111111212221212121112211111111111111111111", "positions_angstrom": [[6.838, 2.624, 11.698], [10.06, 7.42, 6.441], [2.42, 7.739, 7.579], [3.278, 7.871, 9.896], [0.962, 1.254, 14.599], [0.642, 3.664, 9.51], [6.584, 6.171, 9.912], [6.4, 3.985, 6.987], [5.471, 9.489, 10.203], [3.81, 9.123, 16.655], [6.073, 10.374, 15.062], [7.18, 6.887, 6.135], [9.618, 8.591, 7.493], [5.452, 7.173, 15.0], [2.889, 2.609, 8.504], [0.896, 8.972, 9.803], [1.691, 1.53, 11.816], [7.565, 4.948, 9.653], [6.654, 5.325, 6.045], [2.786, 2.7, 11.689], [2.307, 5.9, 5.784], [6.117, 7.909, 5.404], [3.938, 3.807, 11.701], [0.992, 3.598, 6.978], [4.263, 4.192, 10.134], [8.722, 7.001, 5.575], [8.947, 5.424, 15.078], [6.251, 1.048, 8.551], [8.091, 9.01, 7.858], [5.374, 3.138, 12.405], [3.432, 8.661, 8.43], [5.388, 9.649, 16.384], [10.665, 10.339, 14.774], [0.709, 1.144, 8.425], [7.229, 3.696, 10.608], [4.889, 4.062, 7.557], [0.097, 4.929, 10.391], [2.571, 5.163, 8.258], [4.986, 8.916, 6.029], [3.056, 9.134, 15.251], [1.484, 10.458, 9.322], [1.87, 0.915, 13.29], [0.806, 8.001, 5.537], [0.138, 6.085, 7.202], [6.625, 2.439, 6.406], [5.127, 7.403, 12.385], [6.799, 1.129, 11.068], [10.779, 4.406, 16.724], [0.134, 1.845, 11.567], [9.126, 5.345, 9.902], [8.774, 6.889, 14.32], [2.778, 10.134, 8.422], [1.7, 7.773, 10.607], [1.266, 2.675, 8.312], [3.678, 4.028, 8.624], [6.469, 0.862, 6.926], [10.263, 7.152, 13.706], [6.046, 7.762, 13.626], [7.525, 0.254, 15.608], [7.447, 4.266, 8.187], [7.717, 10.283, 6.87], [4.834, 8.659, 7.635], [3.55, 8.438, 5.342], [6.578, 0.074, 9.833], [1.484, 5.181, 7.032], [7.299, 7.582, 7.62], [2.112, 0.484, 10.687], [7.879, 9.637, 9.35], [5.336, 1.836, 18.035], [5.354, 0.035, 6.002], [1.868, 7.838, 12.204], [2.321, 7.546, 5.965], [8.429, 7.883, 15.65], [5.996, 6.874, 19.011], [4.061, 4.656, 23.665], [6.507, 8.15, 23.713], [10.652, 1.039, 19.818], [6.826, 6.398, 21.901], [7.943, 1.15, 22.181], [4.247, 7.683, 17.274], [4.106, 6.395, 21.704], [5.133, 1.211, 14.858], [2.97, 8.143, 19.91], [9.36, 9.898, 21.704], [7.944, 4.649, 22.187], [9.314, 8.15, 23.662], [4.06, 1.151, 23.656], [2.695, 8.147, 22.182], [6.502, 1.146, 23.706], [4.136, 5.827, 15.875], [5.38, 4.32, 19.464], [7.978, 9.835, 17.897], [9.254, 9.894, 19.57], [8.606, 6.448, 17.975], [9.308, 1.152, 23.657], [7.209, 2.902, 15.788], [10.104, 6.38, 16.642], [10.608, 6.398, 23.29], [10.819, 8.486, 19.992], [2.695, 4.649, 22.187], [5.36, 9.896, 23.284], [6.825, 2.9, 21.898], [1.58, 9.899, 21.903], [9.768, 6.717, 19.754], [3.089, 10.126, 17.702], [6.505, 4.645, 23.716], [0.082, 4.566, 12.012], [9.354, 2.903, 21.704], [5.357, 6.397, 23.292], [2.692, 1.15, 22.185], [4.105, 2.906, 21.706], [4.072, 6.49, 19.442], [7.946, 8.148, 22.186], [4.102, 2.739, 19.545], [1.576, 6.398, 21.895], [9.353, 1.431, 16.838], [10.389, 2.513, 14.336], [8.315, 8.114, 20.079], [9.529, 2.699, 19.684], [9.312, 4.656, 23.662], [4.108, 9.896, 21.7], [1.575, 2.899, 21.895], [2.908, 1.083, 20.066], [2.828, 2.889, 18.001], [3.321, 5.535, 17.67], [10.753, 4.23, 19.646], [1.628, 4.543, 18.29], [10.899, 8.141, 16.127], [10.607, 9.898, 23.292], [6.971, 4.99, 18.593], [1.257, 8.146, 23.712], [1.251, 1.15, 23.714], [5.357, 2.899, 23.291], [2.913, 4.676, 20.025], [1.255, 4.646, 23.712], [8.253, 4.809, 20.131], [4.064, 8.149, 23.655], [1.835, 9.907, 19.352], [10.606, 2.899, 23.289], [7.346, 1.38, 17.556], [8.009, 1.185, 19.793], [9.476, 9.804, 16.384], [6.831, 9.897, 21.893], [9.354, 6.4, 21.704], [8.174, 3.267, 18.074], [4.341, 3.808, 15.402], [6.116, 5.63, 16.795], [6.158, 9.388, 13.796], [1.93, 1.66, 15.773], [9.208, 3.265, 15.988], [1.377, 8.494, 14.476], [1.644, 5.927, 13.021], [3.36, 5.054, 12.487], [9.734, 2.968, 12.648], [1.065, 6.273, 10.35], [0.749, 6.432, 18.306], [7.53, 7.107, 13.313], [10.649, 9.852, 17.988], [5.799, 2.953, 14.701], [6.463, 7.579, 17.098], [7.928, 2.74, 12.885], [5.353, 7.548, 10.54], [3.678, 1.878, 16.53], [2.387, 6.366, 14.795]]}, "run_times": ["melt and quench of 2 cells with the learned potential PET-MAD, 64 runs (164 atoms): 4,152 to 5,146 s each on 4 vCPUs (AMD EPYC).", "r²SCAN relaxation, 127 runs (164 atoms): 97 to 1,127 s each on 16 vCPUs (AMD EPYC, Intel Xeon).", "HSE06 single point, 4 runs (164 atoms): 407 to 981 s each on 16 vCPUs (AMD EPYC, Intel Xeon)."]}